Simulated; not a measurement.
{"formula": "Y4TeSeS2", "space_group": "P2/m", "property": "orbital make-up of the electronic states", "method": {"name": "r²SCAN, with Löwdin's projections of the states", "program": "our DFT code", "known_error": "In our tests on 61 crystals, our DFT code and VASP agreed within 0.05 eV on a centre and 1 point on a share nine times in ten, but another choice of orbitals often changes a share by 10 to 60% of itself, and typically moves a centre by 0.1 eV, or by 0.3 for an early metal's d and 0.7 for a metal's p."}, "notes": ["Our DFT code projects the states on free atoms' orbitals, made orthogonal by Löwdin's method, and our own script averages over energy, so counts and shares are approximate.", "A shell's centre is the mean energy of the middle 80% of its filled states, over all its element's atoms, and its marks are the means around their 10% and 90% points. Its count includes its share of the bonds, so a formally empty shell has one too.", "Energies are from the Fermi level, and states are counted down to −17 eV. A shell may have gaps between its marks, so its centre is a mean and needn't be a level. Weight in a distant band can pull a mark far out, and the centre too.", "Densities of states are of both spins, and are converged to about 5%, except beside narrow peaks and in dips. Those at the Fermi level are averaged over about 0.1 eV, so beside a steep edge they take in its tail.", "The rest of the states lies in shells that aren't named, such as most elements' outer s, or in no orbital, as between the atoms. Most metals' empty p shells aren't projected on, so their neighbours' counts and shares take in part of that weight.", "The d shell of Y is wide enough to take in part of the neighbours' states, so its weight in the filled states and at the Fermi level can be too high.", "These states are calculated without spin–orbit coupling, which would split Se 4p and Te 5p."], "structure": {"cell": {"a": 7.018, "b": 4.032, "c": 7.137, "beta": 108.97}, "sites": [["Y", "2m", 0.2506, 0, 0.7163], ["Y", "2n", 0.2747, 0.5, 0.2916], ["Te", "1a", 0, 0, 0], ["Se", "1e", 0.5, 0.5, 0], ["S", "1f", 0, 0.5, 0.5], ["S", "1g", 0.5, 0, 0.5]], "relaxed_in": "r²SCAN", "starting_structure": "a calculated one from the Alexandria database"}, "values": {"filled_shells": {"Y 4d": {"electrons_per_atom": 2.2, "centre_eV": null, "lower_mark_eV": null, "upper_mark_eV": -0.4}, "Te 5s": {"electrons_per_atom": 1.6, "centre_eV": -12.77, "lower_mark_eV": -12.9, "upper_mark_eV": -12.3}, "Te 5p": {"electrons_per_atom": 4.6, "centre_eV": -4.3, "lower_mark_eV": -5.9, "upper_mark_eV": -3.2}, "Se 4p": {"electrons_per_atom": 4.7, "centre_eV": -4.71, "lower_mark_eV": -5.9, "upper_mark_eV": -3.6}, "S 3p": {"electrons_per_atom": 4.6, "centre_eV": -5.74, "lower_mark_eV": -6.6, "upper_mark_eV": -4.7}}, "states_at_the_fermi_level_per_eV_per_atom": 0.3, "mean_states_per_eV_per_atom_in_ranges_from_the_fermi_level": {"−1.5 to 0 eV": 0.3, "−0.3 to 0 eV": 0.28, "0 to 0.3 eV": 0.42, "0 to 1.5 eV": 0.61}, "shares_at_the_fermi_level_percent": {"Y 4d": 85, "Te 5p": 3, "S 3p": 3, "Se 4p": 2, "the rest": 7}, "states_at_the_fermi_level_per_eV_per_atom_of_its_element": {"Y 4d": 0.51, "Te 5s": 0.004, "Te 5p": 0.065, "Se 4p": 0.049, "S 3p": 0.031}}, "ground_state": {"method": "r²SCAN", "program": "our DFT code", "energy_above_hull_meV_per_atom": 33, "magnetic_order": "none"}, "notes_on_the_results": {"notes": ["Part of Y 4d lies far down, among the s bands, which pull its lower mark down to −10.6 eV, and can pull its centre too, which comes out at −3.72 eV, so neither is given as a value.", "Within 1.5 eV of the Fermi level the density of states, per eV and atom and averaged over about 0.1 eV, is highest (0.89) at the upper end of that range. Within 1.5 eV of the Fermi level it is lowest (0.15) at the lower end of that range."]}, "run_times": {"this_property": ["Our DFT code, r²SCAN single point with density of states (8 atoms, 324 k-points, 1,600-point k-mesh for the density of states): 60 s on 16 vCPUs (Intel Xeon)."]}}